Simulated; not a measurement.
{"formula": "Ga2Si2O7", "space_group": "P2_1/c", "property": "point defect", "of": {"defect": "N on O's site", "site": ["O", "4e", 0.1029, 0.2091, 0.3102]}, "method": {"name": "r²SCAN supercell at one k-point, searched from several starting structures in PBEsol, corrected for its size, and set against HSE06's band edges", "program": "VASP 6.6.1, with our DFT code for the band edges and the permittivity, and pydefect 0.10.1 for the correction", "known_error": "Twenty-four acceptors' levels were 0.26 eV from measured ones on average, and mostly too deep; formation energies were 0.5 eV off for Schottky and Frenkel pairs, nearly all in halides, and a like calculation of neutral oxygen vacancies was 0.8 eV off."}, "notes": ["The remaining notes are on the crystal's structure and ground state.", "The gap in r²SCAN is typically 20 to 30% too narrow, by our tests."], "caution": "Some of these results are doubtful; see the notes after them.", "structure": {"cell": {"a": 4.74, "b": 9.414, "c": 5.525, "beta": 102.31}, "sites": [["Ga", "4e", 0.3486, 0.1823, 0.6462], ["Si", "4e", 0.152, 0.6014, 0.3321], ["O", "2a", 0, 0, 0], ["O", "4e", 0.1029, 0.2091, 0.3102], ["O", "4e", 0.2991, 0.5085, 0.1506], ["O", "4e", 0.4044, 0.7018, 0.502]], "relaxed_in": "r²SCAN", "starting_structure": "a calculated one from the Alexandria database"}, "values": {"host_band_gap_eV": 5.83, "stable_charges": [0, -1], "further_charges_may_be_stable": true, "transition_levels": [{"charges": "0/-1", "above_valence_band_eV": 2.9, "below_conduction_band_eV": 2.93}], "formation_energy_with_fermi_level_at_valence_band_top_eV": {"0": 2.52, "-1": 5.42}, "formation_energy_with_fermi_level_in_mid_gap_eV": 2.51, "growth_for_these_energies": {"favours_the_defect": "most", "chemical_potentials_from_elements_at_0_K_eV": {"N": -1.03, "O": -3.29}, "in_equilibrium_with": ["the phases into which the crystal would decompose, in its place", "N₂ gas at 1000 K and 1 bar", "solid Ga₂O₃ from the Materials Project", "solid GaN from the Materials Project"]}, "unpaired_electrons": {"0": 1, "-1": 0}, "capture_of_a_carrier": {"charge_before": 0, "captures": "electron", "zero_phonon_line_eV": 2.93, "relaxation_energy_eV": 1.23, "mean_phonon_energy_meV": 76, "huang_rhys_factor": 16.2, "classical_barrier_to_nonradiative_capture_eV": 0.58, "emission_peak_if_radiative_eV": 1.69, "emission_width_at_300_K_eV": 0.76}}, "ground_state": {"method": "r²SCAN", "program": "our DFT code", "energy_above_hull_meV_per_atom": 32, "magnetic_order": "none"}, "notes_on_the_results": {"notes": ["Charges from +1 to −1 were calculated, in a supercell of 88 atoms whose images lie 9.9 Å apart. There, at one mean-value k-point, away from Γ, VASP relaxed ten defect structures with PBEsol, and then, with r²SCAN, the best at each charge that the defect held. A relaxation stops, often at its first step in the second functional, once it is predicted to gain under 4 meV more in the first or 8 meV in the second, and that gain is counted. One that runs out of steps may have up to 50 meV left. The size correction (after Kumagai and Oba) uses a static permittivity of 6.6 to 10.4 by axis. Of three sites it is on the one that is lowest at a charge of −1, by 0.07 and 0.58 eV in PBEsol. Its other charges were started only there, and on another site its levels may differ. Of the four sites that O has, only three were calculated.", "Aligned by the mean electrostatic potential, HSE06's valence-band top lies 0.87 eV below r²SCAN's, and its conduction-band bottom 0.35 eV above r²SCAN's, whose gap is 4.61 eV with the supercell's settings. Unless it is said below, a deep level stays put while those edges move, so its depth changes by that edge's shift.", "At a charge of −1, it has 1 Si at 1.65 Å and 2 Ga at 1.85 to 1.89 Å, where O had 1 Si at 1.64 Å and 2 Ga at 1.92 to 1.99 Å. At a charge of 0, with one unpaired electron and 79% of the atoms' spin on one N, it has 1 Si at 1.72 Å and 2 Ga at 1.93 to 1.98 Å, where O had 1 Si at 1.64 Å and 2 Ga at 1.92 to 1.99 Å. At a charge of +1, it has 1 Si at 1.73 Å and 2 Ga at 1.98 to 2.01 Å, where O had 1 Si at 1.64 Å and 2 Ga at 1.92 to 1.99 Å.", "These energies put the crystal 32 meV per atom above its competing phases of other formulas, so it is taken as level with them, which narrows the chemical potentials' range or fixes them.", "At a charge of 0 the defect can capture an electron from the conduction-band bottom, which frees 2.93 eV. The atoms then move, by 1.9 amu^½ Å in mass-weighted distance, and give 1.23 eV to phonons, so the emission peaks at 1.69 eV. Of that relaxation, 0.41 eV is the correction for the cell's size, mostly for the ions' polarisation beyond it. The motion and its forces are only those within the cell. By the forces that set off that motion, the phonons' mean energy is 76 meV, and so the Huang–Rhys factor is 16. That makes the band 0.72 eV wide at half its height in the cold, and 0.76 eV at 300 K. The two states' parabolas cross 0.58 eV up, which is the classical barrier to capture without light. Any error in HSE06's gap passes into these energies. Stiff modes rule the phonons' mean energy, so the Huang–Rhys factor is a lower bound. In our tests in GaN, this method's emission peaks were 0.15 to 0.9 eV too low.", "At a charge of +1, but for the move of the valence-band top to HSE06's, holes are bound hardly more deeply than in the perfect crystal, if at all, and may lie on the host. So that charge isn't counted. Whether a charge more positive than 0 is stable isn't known, since that turns on an energy that this method can't give.", "These numbers aren't settled, and are only for information. With the Fermi level at the valence-band top, the formation energy came out at 2.34 eV at a charge of +1. Counted from the valence-band top, the runs put the level (+1/0) at 0.18 eV.", "N₂ and O₂ are taken as no richer than at 1000 K and 1 bar, and all else is at 0 K. With the Fermi level less than 0.41 eV below the conduction-band bottom its energy is below zero, so it would form until it had pushed the Fermi level back.", "Only the nearest neighbours are listed, so longer bonds may be left out. HSE06 often makes so wide a gap too narrow, by a few tenths of an eV or, in the widest, by over 2 eV, so levels may lie further from one edge or both than is given, and one just inside the true gap may be missed. The edges' error also passes into the formation energies of charged states, and of those with a shallow or localised carrier.", "The remaining notes are on the crystal's structure and ground state.", "Learned potentials relaxed some other structures of this formula and put them higher, and DFT didn't calculate them, so one may still be lower."]}, "run_times": {"this_property": ["Our DFT code, r²SCAN single point (22 atoms, 40 k-points): 8 s on 4 vCPUs (Intel Xeon 6975P-C).", "Our DFT code, HSE06 single point with band energies (22 atoms, 24 k-points, bands at 3 k-points): 76 s on 16 vCPUs (AMD EPYC).", "Our DFT code, r²SCAN single point with band energies (22 atoms, 90 k-points, bands at 4 k-points): 5 s on 16 vCPUs (AMD EPYC).", "Our DFT code, r²SCAN DFPT Γ-point phonons, permittivity and Born charges with their ground state (22 atoms, 40 k-points, further k-points of its own for the field's response): 28 s on 16 vCPUs (AMD EPYC).", "pydefect, finite-size charge corrections, 12 runs: 2 to 3 s each on 4 vCPUs (AMD EPYC), summing to 31 s.", "Its runs, timed or not, include those on the perfect crystal, and any on an element, but not those behind its hull of competing phases."]}}